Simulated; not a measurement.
{"formula": "Y2NiPt2", "space_group": "Immm", "property": "Bader charges", "method": {"name": "r²SCAN, with Bader's analysis of the density", "program": "our DFT code", "known_error": "In our tests on over 100 crystals, our DFT code's and VASP's mean charges of an element differed by 0.01 e in the median, and by about 0.3 e at most, in perchlorates, where our DFT code's match a calculation with all the electrons."}, "notes": ["A Bader charge is not an oxidation state: in a salt it's usually smaller, and in an alloy it also counts how the atoms share the space.", "Our own script averages the atoms' charges, and gives any maximum of the density on a bond between two like atoms of a non-metal or metalloid to those atoms.", "Electrons between the atoms, as in an electride, count as an atom's unless the density has a maximum there.", "The values leave out spin–orbit coupling."], "caution": "The crystal's structure or ground state is in some doubt; see the notes after the results.", "values": {"mean_charges_e": {"Y": 1.72, "Ni": -0.32, "Pt": -1.56}, "mean_basin_volumes_Å3": {"Y": 15.3, "Ni": 17.1, "Pt": 25.6}}, "structure": {"cell": {"a": 4.266, "b": 5.574, "c": 8.312}, "sites": [["Y", "4i", 0, 0, 0.303], ["Ni", "2b", 0, 0.5, 0.5], ["Pt", "4g", 0, 0.2538, 0]], "relaxed_in": "r²SCAN", "starting_structure": "a calculated one from the Alexandria database"}, "ground_state": {"method": "r²SCAN", "program": "our DFT code", "energy_above_hull_meV_per_atom": 105, "magnetic_order": "ferromagnetic", "kind_of_order_is_decided_in_this_method": false}, "notes_on_the_results": {"notes": ["The remaining notes are on the crystal's structure and ground state.", "The magnetic order is undecided, since the lowest states are too close to rank with confidence. DFT often gives a metal weak moments that the real one lacks, so this one's may not be real."]}, "run_times": {"this_property": ["Our DFT code, r²SCAN single point with Bader charges (5 atoms, 864 k-points, spin-polarised): 1.7 min on 4 vCPUs (AMD EPYC)."]}}